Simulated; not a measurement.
{"formula": "Rb4Np3PuSe8", "space_group": "R-3m", "property": "orbital make-up of the electronic states", "method": {"name": "r²SCAN+rVV10, with Löwdin's projections of the states", "program": "our DFT code", "known_error": "In our tests on 61 crystals, our DFT code and VASP agreed within 0.05 eV on a centre and 1 point on a share nine times in ten, but another choice of orbitals often changes a share by 10 to 60% of itself, and typically moves a centre by 0.1 eV, or by 0.3 for an early metal's d and 0.7 for a metal's p."}, "notes": ["Our DFT code projects the states on free atoms' orbitals, made orthogonal by Löwdin's method, and our own script averages over energy, so counts and shares are approximate.", "A shell's centre is the mean energy of the middle 80% of its filled states, over all its element's atoms, and its marks are the means around their 10% and 90% points. Its count includes its share of the bonds, so a formally empty shell has one too.", "Energies are from the valence-band top, and states are counted down to −12 eV, or −17 for Rb 4p, Np 6d, Pu 6d and Se 4p. A shell may have gaps between its marks, so its centre is a mean and needn't be a level. Weight in a distant band can pull a mark far out, and the centre too.", "In reality the 5f states of Np and Pu are much changed by spin–orbit coupling and by correlation, which are left out, so their figures are only a rough guide.", "The shares of the highest filled and the lowest empty state are means over any states that are degenerate with them. Those within 0.3 eV can differ, since a flatter band nearby can outweigh that state.", "The rest of the states lies in shells that aren't named, such as most elements' outer s, or in no orbital, as between the atoms. Most metals' empty p shells aren't projected on, so their neighbours' counts and shares take in part of that weight.", "The d shells of Np and Pu are wide enough to take in part of the neighbours' states, so their weight in the filled states can be too high.", "These states are calculated without spin–orbit coupling, which would split Rb 4p and Se 4p.", "The remaining notes are on the crystal's structure and ground state.", "A partly filled 5f shell has several states in r²SCAN, and a calculation can end in one that is up to 0.1 eV per atom above the lowest, with another gap and another ranking of the magnetic orders.", "The ground state's moments on neptunium and plutonium are the spins alone, without the orbital moments that spin–orbit coupling brings. The real moments on neptunium and plutonium, and their order, may be quite different, or they may vanish.", "r²SCAN puts the filled 5f levels of neptunium and plutonium too high and the empty ones too low, so the real gap may be much wider than r²SCAN's.", "r²SCAN+rVV10 can choose the wrong magnetic order, or give one to a crystal that really has none."], "caution": "The crystal's structure or ground state is in some doubt; see the notes after the results.", "values": {"filled_shells": {"Rb 4p": {"electrons_per_atom": 6.0, "centre_eV": -11.82, "lower_mark_eV": -12.2, "upper_mark_eV": -11.6}, "Np 6d": {"electrons_per_atom": 1.9, "centre_eV": null, "lower_mark_eV": null, "upper_mark_eV": -2.3}, "Np 5f": {"electrons_per_atom": 4.2, "centre_eV": -0.71, "lower_mark_eV": -1.9, "upper_mark_eV": -0.4}, "Pu 6d": {"electrons_per_atom": 2.0, "centre_eV": null, "lower_mark_eV": null, "upper_mark_eV": -2.4}, "Pu 5f": {"electrons_per_atom": 5.3, "centre_eV": -1.03, "lower_mark_eV": -2.3, "upper_mark_eV": -0.5}, "Se 4p": {"electrons_per_atom": 4.7, "centre_eV": -2.86, "lower_mark_eV": -3.9, "upper_mark_eV": -2.1}}, "shares_within_0.3_eV_of_the_valence_band_top_percent": {"Np 5f": 75, "Se 4p": 16, "Pu 5f": 5, "Np 6d": 2, "Pu 6d": 1, "the rest": 1}, "shares_within_0.3_eV_of_the_conduction_band_bottom_percent": {"Pu 5f": 82, "Se 4p": 7, "Np 5f": 4, "Np 6d": 4, "Pu 6d": 1, "the rest": 3}, "shares_of_the_highest_filled_state_percent": {"Np 5f": 73, "Se 4p": 25, "Pu 5f": 2, "the rest": 1}, "shares_of_the_lowest_empty_state_percent": {"Pu 5f": 89, "Np 6d": 6, "Se 4p": 2, "Np 5f": 2, "the rest": 2}, "other_spins_edge_below_the_valence_band_top_eV": 1.78, "other_spins_edge_above_the_conduction_band_bottom_eV": 0.81, "top_and_bottom_have_opposite_spins": false}, "structure": {"cell": {"a": 8.653, "c": 23.642}, "sites": [["Rb", "3a", 0, 0, 0], ["Rb", "9e", 0.5, 0, 0], ["Np", "9d", 0.5, 0, 0.5], ["Pu", "3b", 0, 0, 0.5], ["Se", "6c", 0, 0, 0.234], ["Se", "18h", 0.1668, 0.8332, 0.0998]], "relaxed_in": "r²SCAN+rVV10", "starting_structure": "a calculated one from the Alexandria database"}, "ground_state": {"method": "r²SCAN+rVV10", "program": "our DFT code", "energy_above_hull_meV_per_atom": 0, "magnetic_order": "ferromagnetic", "kind_of_order_is_decided_in_this_method": false}, "notes_on_the_results": {"notes": ["Part of Np 6d lies far down, among the s bands, which pull its lower mark down to −12.9 eV, and can pull its centre too, which comes out at −4.24 eV, so neither is given as a value.", "Part of Pu 6d lies far down, among the s bands, which pull its lower mark down to −13.0 eV, and can pull its centre too, which comes out at −4.73 eV, so neither is given as a value.", "The highest energy at which Rb 4p holds most of the states is −11.42 eV, and the next band begins 6.80 eV above that.", "The remaining notes are on the crystal's structure and ground state.", "A distortion to a lower symmetry strains the crystal by up to 0.2%, which is averaged out in the structure that is given."]}, "run_times": {"this_property": ["Our DFT code, r²SCAN+rVV10 single point with density of states, 2 runs (16 atoms, 448-point k-mesh for the density of states, spin-polarised): 6.2 min (6×6×6 k-mesh) and 14 min (4×4×4 k-mesh) on 16 vCPUs."]}}